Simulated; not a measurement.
{"formula": "BaIr2Si2", "space_group": "P2_1/c", "property": "dilute substitutional solute", "of": {"solute": "Zn"}, "method": {"name": "r²SCAN supercell, relaxed in a fixed cell and corrected for its strain", "program": "dft", "known_error": "In pure non-magnetic metals, plain r²SCAN missed 22 measured heats of solution by 0.13 eV on average and up to 0.5, 32 changes of volume by 0.6 Å³ and up to 3.8, with transition metals' the worst, and 18 bindings with a vacancy by 0.07 eV and up to 0.2, and all three heats at saturation were 0.3 to 0.7 eV too high; no compound was checked."}, "notes": ["One atom of Zn took the place of one of Si or Ir or Ba in a supercell of 60 atoms that repeats every 10.2 Å, and the atoms were relaxed in the fixed cell. Each of five unlike sites was calculated.", "An element's sites are numbered in the order in which the structure lists them.", "The values leave out spin–orbit coupling."], "values": {"replaces": "Si", "site": ["Si", "4e", 0.4366, 0.6489, 0.6864], "heat_of_solution_from_its_element_eV": -0.2, "chemical_potential_of_the_replaced_atom_for_that_heat_from_its_element_eV": -1.85, "heat_of_solution_at_saturation_eV": 0.15, "change_of_volume_Å3_per_solute_atom": 4.1}, "structure": {"cell": {"a": 7.922, "b": 6.726, "c": 7.725, "beta": 91.83}, "sites": [["Ba", "4e", 0.2345, 0.1175, 0.497], ["Ir", "4e", 0.1377, 0.6671, 0.6705], ["Ir", "4e", 0.3788, 0.6046, 0.3858], ["Si", "4e", 0.0736, 0.5801, 0.3718], ["Si", "4e", 0.4366, 0.6489, 0.6864]], "relaxed_in": "r²SCAN", "starting_structure": "a calculated one from the Materials Project"}, "ground_state": {"method": "r²SCAN", "program": "dft", "energy_above_hull_meV_per_atom": 0, "magnetic_order": "none"}, "notes_on_the_results": {"notes": ["Its heat of solution on Si2 is −0.20 eV, counted from hcp Zn (space group P6_3/mmc), so dissolving it gives off heat. That is for the growth of the host that favours the solute most, with a chemical potential, counted from the element at 0 K, of −1.85 eV for Si, in equilibrium with solid BaIr₂ (structure by analogy). The heat would be −0.08 eV on Si1, 0.33 eV on Ir1, 0.70 eV on Ir2 and 1.55 eV on Ba, in the growth that favours each. So those differences needn't be site preferences. The Zn prefers the site of Si2 to that of Ir1 by 1.83 eV where the host is grown poorest in Si, the site of Ir1 to that of Si2 by 1.06 eV where it is poorest in Ir, and the site of Si2 to that of Ir1 by 0.13 eV where it is poorest in Ba. At saturation the heat on Si2 is 0.15 eV, with chemical potentials, counted from the elements at 0 K, of −0.36 eV for Zn and −1.85 eV for Si, in equilibrium with solid BaIr₂ (structure by analogy), solid Ir₄Zn₉ from our own calculations and solid BaIrZn₃ from OQMD. That heat depends on how stable solid BaIr₂, solid Ir₄Zn₉ and solid BaIrZn₃ really are, for which only a predicted structure was used. The higher the heat at saturation, the less dissolves.", "With the Zn on Si2, relaxing moves the nearest atoms: 4 Ir by 0.12 Å outwards on average. The Zn ends 0.07 Å off the site, and as nearest neighbours has 4 Ir at 2.45 to 2.51 Å. By the cell's stress and the host's bulk modulus, each atom of Zn would swell the crystal by 4.1 Å³, or 20% of a mean atom's volume. This state has no moments, and no run started with one on the solute.", "On Si1 the Zn would change the volume by +5.8 Å³, and has 4 Ir at 2.48 to 2.59 Å and 1 Si at 2.56 Å. On Ir1 it would change the volume by +3.0 Å³, and has 4 Si at 2.46 to 2.58 Å and 2 Ir at 2.84 to 2.90 Å. On Ir2 it would change the volume by +2.9 Å³, and has 4 Si at 2.46 Å and 3 Ir at 2.88 to 2.92 Å. On Ba it would change the volume by −7.0 Å³, ends 1.22 Å off the site, and has 3 Ir at 2.61 to 3.06 Å and 3 Si at 2.76 to 3.13 Å.", "No site between the atoms was calculated. Each cell was relaxed again after the Zn had been pushed 0.3 Å off its place, so that no symmetry could hold it. That gained no more than 0.02 eV. A lower form may still have been missed. Zero-point motion and the entropy of vibrations are left out."]}, "run_times": {"this_property": ["Choice of a supercell: 2 s on 16 vCPUs (Intel Xeon).", "r²SCAN single point, 13 runs: from 54 s (20 atoms, 432 k-points) to 6.0 min (60 atoms, 144 k-points) on 16 vCPUs, summing to 36 min.", "r²SCAN relaxation in a fixed cell, 15 runs (60 atoms, 18 k-points): from 59 s (5 steps) to 2.4 min (12 steps) on 16 vCPUs (AMD EPYC), summing to 20 min.", "Together these used 15 vCPU-hours.", "Its runs, timed or not, include those on the perfect crystal, but not any shared ones behind its elements' energies and its competing phases."]}}